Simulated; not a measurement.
{"formula": "Nb7Pt", "space_group": "R-3m", "property": "plasma frequency and Fermi velocity", "method": {"name": "r²SCAN", "program": "The DFT code and BoltzTraP2 26.3.1", "known_error": "In our tests on 28 metals, its plasma frequencies missed the measured ones by 13% in the median and were mostly too high, most of all in the magnets Fe and FeSn, at 1.7 and 2.6 times the measured."}, "notes": ["BoltzTraP2 interpolated the bands from 1551 irreducible k-points. The sums over the Fermi surface are at 300 K, without spin–orbit coupling. The plasma frequency is Drude's, unscreened. All electrons are taken to have one mean free path λ, which isn't calculated. Correlations that make electrons heavier are left out."], "values": {"plasma_frequency_eV": 5.15, "rms_fermi_velocity_1e5_m_per_s": 5.65, "resistivity_times_mean_free_path_1e-16_ohm_m2": 11.2, "lowest_plasma_frequency_eV": 5.03, "highest_plasma_frequency_eV": 5.21, "resistivity_times_mean_free_path_along_best_axis_1e-16_ohm_m2": 11.1, "resistivity_times_mean_free_path_along_worst_axis_1e-16_ohm_m2": 11.4}, "structure": {"cell": {"a": 9.325, "c": 11.181}, "sites": [["Nb", "6c", 0, 0, 0.1246], ["Nb", "18h", 0.1649, 0.8351, 0.4586], ["Nb", "18h", 0.165, 0.835, 0.958], ["Pt", "6c", 0, 0, 0.3672]], "relaxed_in": "r²SCAN", "starting_structure": "a calculated one from the Alexandria database"}, "ground_state": {"method": "r²SCAN", "program": "dft", "energy_above_hull_meV_per_atom": 29, "magnetic_order": "none"}, "notes_on_the_results": {"notes": ["The plasma frequency is 5.21 eV in the ab plane and 5.03 along c, with a root mean square of 5.15. On their own k-mesh, these sums have 0.56 states per eV and atom at the Fermi level.", "The resistivity times λ is 11.1 × 10⁻¹⁶ Ω m² in the ab plane and 11.4 along c, with a harmonic mean of 11.2.", "The remaining notes are on the crystal's structure and ground state.", "The crystal lies 29 meV per atom above another structure of this formula, one from our own calculations in space group F4_132."]}, "run_times": {"this_property": ["r²SCAN single point with band energies, 10 runs (16 atoms, 196 k-points): from 12 s (bands at 38 k-points) to 65 s (bands at 320 k-points) on 16 vCPUs, summing to 5.5 min.", "BoltzTraP2, band interpolation and Boltzmann transport, 5 runs (16 atoms, 14 bands): from 5 s (38 irreducible k-points) to 18 s (1,551 irreducible k-points) on 4 vCPUs (AMD EPYC), summing to 44 s.", "Together these used 92 vCPU-minutes."]}}